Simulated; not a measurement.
{"formula": "AlN", "space_group": "F-43m", "property": "point defect", "of": {"defect": "Al on N's site"}, "method": {"name": "r²SCAN supercell at one k-point, searched from several starting structures in PBEsol, corrected for its size, and set against HSE06's band edges", "program": "VASP 6.6.1, with our DFT code for the band edges and the permittivity, and pydefect 0.10.1 for the correction", "known_error": "This sort of defect wasn't checked systematically, but donors' levels deeper than 0.1 eV were 0.4 eV from measured ones on average, and anion vacancies' 0.6 eV; formation energies were 0.5 eV off for Schottky and Frenkel pairs, nearly all in halides, and a like calculation of neutral oxygen vacancies was 0.8 eV off."}, "notes": ["Aligned by the mean electrostatic potential, HSE06's valence-band top lies 0.68 eV below r²SCAN's, and its conduction-band bottom 0.06 eV below r²SCAN's, whose gap is 3.93 eV with the supercell's settings. Unless it is said below, a deep level stays put while those edges move, so its depth changes by that edge's shift.", "The remaining notes are on the crystal's structure and ground state.", "The gap in r²SCAN is typically 20 to 30% too narrow, by our tests."], "caution": "The crystal's structure or ground state is in some doubt; see the notes after the results.", "values": {"host_band_gap_eV": 4.55, "stable_charges": [4, 3, 2, 1, 0, -1], "further_charges_may_be_stable": true, "transition_levels": [{"charges": "+4/+3", "above_valence_band_eV": 2.06, "below_conduction_band_eV": 2.5}, {"charges": "+3/+2", "above_valence_band_eV": 2.61, "below_conduction_band_eV": 1.95}, {"charges": "+2/+1", "above_valence_band_eV": 3.41, "below_conduction_band_eV": 1.15}, {"charges": "+1/0", "above_valence_band_eV": 3.83, "below_conduction_band_eV": 0.73}, {"charges": "0/-1", "above_valence_band_eV": 3.87, "below_conduction_band_eV": 0.69}], "formation_energy_with_fermi_level_at_valence_band_top_eV": {"+4": -2.65, "+3": -0.6, "+2": 2.01, "+1": 5.42, "0": 9.25, "-1": 13.11, "-2": 18.08}, "formation_energy_with_fermi_level_in_mid_gap_eV": 6.23, "growth_for_these_energies": {"favours_the_defect": "most", "chemical_potentials_from_elements_at_0_K_eV": {"Al": 0.0, "N": -3.21}, "in_equilibrium_with": ["elemental Al"]}, "opposite_growth": {"chemical_potentials_from_elements_at_0_K_eV": {"Al": -2.18, "N": -1.03}, "in_equilibrium_with": ["N₂ gas at 1000 K and 1 bar"], "adds_to_formation_energy_eV": 4.37}, "unpaired_electrons": {"+4": 0, "+3": 1, "+2": 2, "+1": 1, "0": 0, "-1": 1}}, "structure": {"cell": {"a": 4.37}, "sites": [["Al", "4a", 0, 0, 0], ["N", "4c", 0.25, 0.25, 0.25]], "relaxed_in": "r²SCAN", "starting_structure": "a calculated one from the Materials Cloud three-dimensional crystals database, as copied in the data set Massive Atomic Diversity"}, "ground_state": {"method": "r²SCAN", "program": "our DFT code", "energy_above_hull_meV_per_atom": 24, "magnetic_order": "none"}, "notes_on_the_results": {"notes": ["Charges from +4 to −2 were calculated, in a supercell of 72 atoms whose images lie 9.8 Å apart. There, at one mean-value k-point, away from Γ, VASP relaxed 23 defect structures with PBEsol, and then, with r²SCAN, the best at each charge that the defect held. A relaxation stops, often at its first step in the second functional, once it is predicted to gain under 4 meV more in the first or 8 meV in the second, and that gain is counted. One that runs out of steps may have up to 50 meV left. The size correction (after Kumagai and Oba) uses a static permittivity of 8.0.", "At a charge of −1, with one unpaired electron, it has 4 Al at 2.25 Å, where N had 4 Al at 1.89 Å. At a charge of 0, it has 3 N at 2.15 to 2.56 Å and 4 Al at 2.24 to 2.59 Å, where N had 4 Al at 1.89 Å, and lies 1.0 Å off the site. At a charge of +1, with one unpaired electron and 70% of the atoms' spin on three Al and three N, it has 3 N at 2.01 to 2.11 Å and 3 Al at 2.28 Å, where N had 4 Al at 1.89 Å (of which 1 Al is now 2.96 Å away), and lies 1.3 Å off the site. At a charge of +2, with two unpaired electrons and 58% of the atoms' spin on four Al and two N, it has 3 N at 1.97 to 2.00 Å and 3 Al at 2.30 to 2.33 Å, where N had 4 Al at 1.89 Å (of which 1 Al is now 3.27 Å away), and lies 1.5 Å off the site. At a charge of +3, with one unpaired electron and 60% of the atoms' spin on three Al and two N, it has 3 N at 1.92 Å, where N had 4 Al at 1.89 Å (of which 4 Al are now 2.35 to 3.55 Å away), and lies 1.6 Å off the site.", "At a charge of +4 the defect can capture an electron from the conduction-band bottom, which frees 2.50 eV. Its luminescence isn't settled, since the defect has no clear centre, which the size correction needs for a change of charge with the atoms held, so these numbers are only for information. The atoms then move, by 1.4 amu^½ Å in mass-weighted distance, and give 0.79 eV to phonons, so the emission peaks at 1.71 eV. Of that relaxation, 0.33 eV is the correction for the cell's size, mostly for the ions' polarisation beyond it. The motion and its forces are only those within the cell. By the forces that set off that motion, the phonons' mean energy is 70 meV. That makes the band 0.55 eV wide at half its height in the cold, and 0.59 eV at 300 K. The classical barrier to capture and the Huang–Rhys factor are too sensitive to the small forces that were left on the initial structure to be given. Any error in HSE06's gap passes into these energies. Stiff modes rule the phonons' mean energy, so a Huang–Rhys factor made from it would be a lower bound. In our tests in GaN, this method's emission peaks were 0.15 to 0.9 eV too low.", "Where this defect's charge is +4, +3 or +2, an atom has left its site, or a carrier lies some way off, so the defect has no clear centre. The size correction's point charge is then put at whichever of several places, among the defect's parts, makes the correction largest. One point charge describes so extended a defect only roughly, so those energies and their levels are less sure.", "N₂ is taken as no richer than at 1000 K and 1 bar, and all else is at 0 K. With the Fermi level less than 0.66 eV above the valence-band top its energy is below zero, so it would form until it had pushed the Fermi level back.", "The size correction reaches 4.8 eV, so the energy at a charge of +4 and +3 is less sure. The charge 0 is stable by only 0.02 eV, which is within this method's error, so it may not be stable at all. Its structure at a charge of +4 isn't described here, and may differ by bonds that are broken or made. No charge more positive than +4 was calculated, though it may reach one, so a level may be missing, and the formation energy too high. Each charge's spin was chosen in PBEsol, at a k-point that splits degenerate levels, so a higher one may be the true one. Only the nearest neighbours are listed, so longer bonds may be left out. HSE06 often makes so wide a gap too narrow, by a few tenths of an eV or, in the widest, by over 2 eV, so levels may lie further from one edge or both than is given, and one just inside the true gap may be missed. The edges' error also passes into the formation energies of charged states, and of those with a shallow or localised carrier.", "The remaining notes are on the crystal's structure and ground state.", "The crystal lies 24 meV per atom above another structure of this formula, a measured one (COD 9008860) in space group P6_3mc."]}, "run_times": {"this_property": ["Our DFT code, r²SCAN single point (2 atoms, 432 k-points): 3 s on 4 vCPUs (Intel Xeon).", "Our DFT code, HSE06 single point with band energies (2 atoms, 6×6×6 k-mesh, bands at 1 k-point): 2 s on 16 vCPUs (Intel Xeon).", "Our DFT code, r²SCAN single point with band energies (2 atoms, 10×10×10 k-mesh, bands at 4 k-points): 6 s on 4 vCPUs (Intel Xeon).", "Our DFT code, r²SCAN DFPT Γ-point phonons, permittivity and Born charges with their ground state (2 atoms, 432 k-points, further k-points of its own for the field's response): 6 s on 4 vCPUs (Intel Xeon).", "pydefect, finite-size charge corrections, 27 runs: 2 to 4 s each on 4 vCPUs, summing to 70 s.", "Its runs, timed or not, include those on the perfect crystal, and any on an element, but not those behind its hull of competing phases."]}}